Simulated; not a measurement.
{"formula": "CaLu2O4", "space_group": "Cmcm", "property": "Seebeck coefficient against doping and temperature", "of": {"carriers": "electrons"}, "method": {"name": "Boltzmann equation at a constant relaxation time, on HSE06's bands with spin–orbit coupling, as our own script fitted them to its levels and r²SCAN's", "program": "The DFT code and BoltzTraP2 26.3.1", "known_error": "In our only tests with gaps over 1 eV in r²SCAN, on three oxides and TiCoSb, whose gaps reach 2.2 eV, it fell short of all 14 measured coefficients, typically by a third."}, "notes": ["BoltzTraP2 interpolated the bands from 226 k-points that symmetry leaves distinct, and misses further points near the edges by about 2 meV.", "Each mass is that of one parabolic band with as many electrons and the same conductivity or Seebeck coefficient.", "The values without an axis are for grains of all orientations side by side.", "While one sign of carrier conducts, the coefficient depends on how the relaxation time changes with energy, and not on its length. The second set of values has scattering in proportion to the density of states, which in doped crystals missed measurements by more, nearly always falling short, and sometimes had the wrong sign.", "The highest power factor is sought among the dopings of 10¹⁷ to 10²¹ per cm³ that give the coefficient the carriers' own sign, and leave the Fermi level within 0.5 eV of the gap.", "Doping only moves the Fermi level in the static crystal's bands, which is crude at 10²¹ per cm³. Phonon drag and polarons are left out, and whether the crystal can be so doped or so heated isn't calculated.", "The remaining notes are on the crystal's structure and ground state.", "The gap in r²SCAN is typically 20 to 30% too narrow, by our tests."], "caution": "Some of these results are doubtful; see the notes after them.", "values": {"net_doping_per_cm3": [1e+18, 1e+19, 1e+20, 1e+21], "seebeck_coefficient_microvolt_per_K": {"300 K": [-460, -265, -100, -24], "600 K": [-550, -353, -168, -47], "900 K": [-602, -404, -214, -68]}, "seebeck_coefficient_with_scattering_by_density_of_states_microvolt_per_K": {"300 K": [-412, -221, -73, -10], "600 K": [-503, -307, -129, -22], "900 K": [-554, -357, -170, -37]}, "seebeck_coefficient_by_axis_microvolt_per_K": {"a": {"300 K": [-459, -265, -100, -25], "600 K": [-549, -352, -167, -50], "900 K": [-603, -405, -215, -74]}, "b": {"300 K": [-460, -266, -100, -24], "600 K": [-550, -353, -168, -47], "900 K": [-603, -405, -214, -68]}, "c": {"300 K": [-460, -265, -104, -18], "600 K": [-551, -354, -168, -33], "900 K": [-599, -401, -209, -47]}}, "conductivity_over_relaxation_time_1e18_per_ohm_m_s": {"300 K": [0.041, 0.41, 4.1, 38], "600 K": [0.041, 0.41, 4.1, 37], "900 K": [0.04, 0.4, 4.0, 37]}, "conductivity_over_relaxation_time_by_axis_1e18_per_ohm_m_s": {"a": {"300 K": [0.066, 0.66, 6.5, 61], "600 K": [0.065, 0.65, 6.5, 61], "900 K": [0.064, 0.64, 6.4, 61]}, "b": {"300 K": [0.038, 0.38, 3.8, 36], "600 K": [0.038, 0.38, 3.8, 35], "900 K": [0.038, 0.38, 3.8, 35]}, "c": {"300 K": [0.019, 0.19, 1.9, 16], "600 K": [0.019, 0.19, 1.9, 16], "900 K": [0.019, 0.19, 1.9, 15]}}, "fermi_level_above_the_conduction_band_bottom_eV": {"300 K": [-0.07, -0.01, 0.1, 0.45], "600 K": [-0.2, -0.08, 0.07, 0.44], "900 K": [-0.35, -0.17, 0.04, 0.43]}, "conductivity_mass_in_electron_masses": {"300 K": [0.68, 0.68, 0.69, 0.75], "600 K": [0.69, 0.69, 0.69, 0.76], "900 K": [0.7, 0.7, 0.7, 0.77]}, "seebeck_mass_in_electron_masses": {"300 K": [0.77, 0.77, 0.78, 0.78], "600 K": [0.77, 0.77, 0.77, 0.79], "900 K": [0.77, 0.77, 0.78, 0.78]}, "highest_power_factor_over_relaxation_time_1e10_W_per_m_K2_s": {"300 K": 4.2, "600 K": 12, "900 K": 21}, "doping_at_that_power_factor_per_cm3": {"300 K": 6e+19, "600 K": 2e+20, "900 K": 3e+20}, "seebeck_coefficient_at_that_power_factor_microvolt_per_K": {"300 K": -128, "600 K": -133, "900 K": -135}, "gap_of_these_bands_eV": 4.73}, "structure": {"cell": {"a": 3.231, "b": 10.742, "c": 10.746}, "sites": [["Ca", "4c", 0, 0.1129, 0.25], ["Lu", "8f", 0, 0.3675, 0.074], ["O", "4a", 0, 0, 0], ["O", "4c", 0, 0.4622, 0.25], ["O", "8f", 0, 0.267, 0.6127]], "relaxed_in": "r²SCAN", "starting_structure": "a guess, made by putting other elements into a known structure and scaling its cell"}, "ground_state": {"method": "r²SCAN", "program": "dft", "energy_above_hull_meV_per_atom": 44, "magnetic_order": "none"}, "notes_on_the_results": {"notes": ["The bands are r²SCAN's, corrected by a fit to HSE06's own levels at 53 k-points. Near the edges the fit misses a point that is left out of it by about 12 meV, on average.", "The bands have a gap of 4.73 eV, against a gap of 3.35 eV in r²SCAN with spin–orbit coupling.", "Within 0.3 eV of their bottom, the conduction bands have minima at the zone-boundary point k = (0, 1, 0) (one valley). Here k is in the reciprocal axes of the conventional cell. Near the valence band's top the fit misses one of HSE06's own levels by 64 meV. Valleys with a barrier of under 15 meV between them count as one.", "The remaining notes are on the crystal's structure and ground state.", "Another structure of this formula, a measured one (COD 2002246) in space group Pnma, lies 12 meV per atom below the crystal."]}, "run_times": {"this_property": ["r²SCAN+SOC single point with band energies, 7 runs (14 atoms, 80 k-points): from 22 s (bands at 11 k-points) to 48 s (bands at 50 k-points) on 16 vCPUs (Intel Xeon), summing to 4.3 min.", "Gaussian-process model of a hybrid's correction to the bands, 4 runs: 2 to 3 s each on 4 vCPUs (AMD EPYC), summing to 10 s.", "HSE06+SOC single point with band energies, 4 runs (14 atoms, 24 k-points, light settings): from 72 s to 2.7 min (both of those: bands at 9 k-points) on 16 vCPUs, summing to 8.0 min.", "BoltzTraP2, band interpolation and Boltzmann transport (14 atoms, 12 bands, 226 irreducible k-points): 7 s on 4 vCPUs (AMD EPYC).", "BoltzTraP2, band interpolation and search for valleys (14 atoms, 12 bands, 226 irreducible k-points): 4 s on 4 vCPUs (AMD EPYC).", "Together these used 3.3 vCPU-hours."]}}